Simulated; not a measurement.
{"title": "On SnF₄(001), one Sn atom takes 2 Me₂amd in exchange for the surface's halide", "sort": "ligand exchange", "process": "A model of a step in thermal atomic layer etching. Materials and reagents are varied systematically, so this pair needn't be a known or workable etch.", "surface": "SnF₄(001). The reacting atom is one of the top Sn atoms, chosen for its low coordination. It starts with 6 F as neighbours, of which 2 F are terminal.", "notation": "Each energy is that of its equation's right side less the left, so it's negative where energy is released. What isn't in square brackets is a gas. Me₂amd is N,N'-dimethylacetamidinate.", "series": [{"series": "On fluorides and fluorinated surfaces, a metal atom takes 2 Me₂amd in exchange for the surface's halide", "what_changes": "the surface", "here": "SnF₄(001)"}, {"series": "On SnF₄(001), one Sn atom takes 2 of an anionic ligand in exchange for the surface's halide", "what_changes": "the ligand", "here": "Me₂amd"}, {"series": "On SnF₄(001), one Sn atom takes one Me₂amd after another", "what_changes": "their number", "here": 2}], "method": {"slab": "The slab was cut from the crystal, at r²SCAN+rVV10's lattice, as a stoichiometric and nonpolar one whose ending the learned potential PET-MAD chose. Both its sides were relaxed in r²SCAN+rVV10 before its lowest atoms were held. For this record DFT relaxed all but the 40 held atoms of the slab's 150 (Sn₃₀F₁₂₀), in a periodic cell of 12.84 by 12.84 Å at 90° (1.65 nm²) that is 30 Å high.", "dft": "Plane-wave PAW DFT in our DFT code, with a cutoff of 570 eV (around which the plane waves fade out), the Γ point alone, Gaussian smearing of 0.02 eV and a dipole correction. Each gas is one molecule in a box, at the same cutoff. Structures were converged on r²SCAN+rVV10's own forces, to 0.03 eV/Å unless a doubt says otherwise, by our optimiser, in which a learned potential only chooses the next point. Each energy is then a single point with a search for lower electronic states, magnetic ones included. The values in HSE06-D3(BJ), rev-vdW-DF2, RPBE and ωB97M-V are such single points on r²SCAN+rVV10's structures, and not those methods' own minima or saddles. RPBE has no dispersion term, so can put a state that dispersion binds, as it does a large adsorbed molecule, far too high.", "search": "Each changed surface was searched with the potential PET-MAD-S 1.6, learned from r²SCAN without spin, with D3(BJ) added, in 144 to 480 relaxations from random starts, short hot dynamics, ligands placed anew and hops of anions. Only forms in which every ligand is whole and bonded to the reacting atom, and no other metal atom has moved by over 1.6 Å, were counted. Those counts include a deeper search, from new starts and with more moves of anions, for the surface with 2 Me₂amd on its Sn atom and 2 F fewer and the surface without its Sn atom and 4 F. The vacancy was also searched without the limit on moves, which gained 0.1 eV at most. Molecules' shapes and spins were searched with the learned potential OrbMol-v2. DFT relaxed the lowest one or few of each, and its own lowest is given. A lower form may exist.", "crystal": "The bulk crystal is SnF₄ in the space group I4/mmm, relaxed in r²SCAN+rVV10, with a 6×6×7 mesh of k-points."}, "known_errors": ["This sort missed our check against the temperatures at which chlorosilanes and TiCl₄ begin to etch fluoride powders, which tests only an order. Over 17 cases, the energy of an atom's whole removal from one flat face in r²SCAN+rVV10 put 28 of 38 like pairs (74%) in the measured order, where the mark was 75% and chance gives 50%. Those cases rest on seven slabs, and no other ligand or sort of surface was tested.", "A search with twice the effort and another seed led DFT to a form of one of the changed surfaces over 0.1 eV lower in 11 of 46 repeated cases (by up to 1.33 eV). Those repeats were made without any deeper search. On halides, slabs with 1.5 to 2.1 times the atoms changed 12 cases' energies by 0.076 eV on average (2.1% of their mean size), and by at most 0.22. VASP, on the same structures and where it found the same total moments, changed 26 cases' energies by 0.035 eV on average (1.3% of their mean size), and by at most 0.18. A finer k-mesh changed 24 cases' energies by 0.007 eV on average (0.2% of their mean size), and by at most 0.08.", "With two or more ligands on the atom, one search alone can miss a far lower form. ", "Molecules and crystals passed our check of the changes between like cases, against measured or tabulated enthalpies, which include the vibrations that these energies lack. r²SCAN+rVV10's mean errors, with their shares of the enthalpies' mean size, were 0.17 eV (5%) for 19 sublimations of halides, 0.10 eV (9%) for 13 gaseous dimers and adducts, 0.31 eV (33%) for 9 gas reactions that each exchange two to four F for Cl (half of it from InF₃ alone) and 0.33 eV (35%) for 4 reactions that form gaseous acetylacetonates. In the first two groups its values mostly lie above the enthalpies. On r²SCAN+rVV10's structures the four shares were 4, 8, 50 and 52% in HSE06-D3(BJ); 11, 10, 39 and 46% in rev-vdW-DF2; 43, 42, 41 and 53% in RPBE; 4, 5, 35 and 24% in ωB97M-V.", "Energies are electronic ones, extrapolated to no smearing, with no zero-point, thermal or entropy terms and no spin–orbit coupling. They hold for this slab and coverage, and the slab's size wasn't varied for this case.", "These are differences between minima. No barrier was calculated, nor any decomposition of the ligands, and each gas is the one written molecule, though some would condense or form larger ones."], "values": [{"quantity": "energy to take up the last ligand from its acid", "definition": "[the surface with 1 Me₂amd on its Sn atom and 1 F fewer] + H(Me₂amd) → [the surface with 2 Me₂amd on its Sn atom and 2 F fewer] + HF", "eV": {"r²SCAN+rVV10": -0.13, "HSE06-D3(BJ)": -0.22, "rev-vdW-DF2": -0.48, "RPBE": 0.02}, "agreement": "The 3 methods with dispersion agree on the sign, and span 0.35 eV, at least twice the size of r²SCAN+rVV10's value."}, {"quantity": "energy for the atom to leave with its ligands", "definition": "[the surface with 2 Me₂amd on its Sn atom and 2 F fewer] → [the surface without its Sn atom and 4 F] + SnF₂(Me₂amd)₂", "eV": {"r²SCAN+rVV10": 4.74, "HSE06-D3(BJ)": 4.23, "rev-vdW-DF2": 3.81, "RPBE": 1.12, "ωB97M-V": 4.67}, "agreement": "The 4 methods with dispersion agree on the sign, and span 0.93 eV, or 20% of r²SCAN+rVV10's value. RPBE, without dispersion, has the same sign as r²SCAN+rVV10."}, {"quantity": "energy for the atom to leave as its plain halide", "definition": "[the starting surface] → [the surface without its Sn atom and 4 F] + SnF₄", "eV": {"r²SCAN+rVV10": 4.56, "HSE06-D3(BJ)": 4.04, "rev-vdW-DF2": 3.28, "RPBE": 1.47, "ωB97M-V": 4.3}, "agreement": "The 4 methods with dispersion agree on the sign, and span 1.28 eV, or 28% of r²SCAN+rVV10's value. RPBE, without dispersion, has the same sign as r²SCAN+rVV10."}, {"quantity": "energy of the whole removal from this site", "definition": "[the starting surface] + 2 H(Me₂amd) → [the surface without its Sn atom and 4 F] + SnF₂(Me₂amd)₂ + 2 HF", "eV": {"r²SCAN+rVV10": 3.81, "HSE06-D3(BJ)": 3.21, "rev-vdW-DF2": 2.58, "RPBE": 1.28, "ωB97M-V": 3.56}, "agreement": "The 4 methods with dispersion agree on the sign, and span 1.23 eV, or 32% of r²SCAN+rVV10's value. RPBE, without dispersion, has the same sign as r²SCAN+rVV10."}, {"quantity": "energy of the whole removal from the bulk crystal", "definition": "[one Sn atom's share of the bulk crystal] + 2 H(Me₂amd) → SnF₂(Me₂amd)₂ + 2 HF", "eV": {"r²SCAN+rVV10": 1.38, "HSE06-D3(BJ)": 0.91, "rev-vdW-DF2": 0.77, "RPBE": 0.11, "ωB97M-V": 1.22}, "agreement": "The 4 methods with dispersion agree on the sign, and span 0.61 eV, or 44% of r²SCAN+rVV10's value. RPBE, without dispersion, has the same sign as r²SCAN+rVV10."}], "notes": ["With 2 Me₂amd, the Sn atom has moved 2.1 Å from its site, and is already partly removed."], "states": {"about": "All of these are r²SCAN+rVV10's, unless a key names another method. An atom's number is its place in the cell, and a bonded neighbour is any atom within about 1.3 times the sum of the covalent radii. A slab's gap and edges are those of the whole thin slab at its k-points, surface states and underside included, so they aren't the material's own. Where a molecule has no bound empty level, its LUMO is a state of its box. The dipole is the whole cell's, and is positive where its positive end is on top. Numbers differ from state to state. Positions are those of the reacting atom, its ligands and their bonded neighbours, or of the atoms around a vacancy, with the vacuum along +z.", "each": [{"state": "the starting surface", "formula": "Sn₃₀F₁₂₀", "bonded_neighbours_Å": {"Sn13": "F79 1.87, F80 1.89, F78 2.03, F83 2.03, F117 2.03, F92 2.03"}, "bonds_that_tie_it_to_the_surface_Å": {"Sn13": [2.03, 2.03, 2.03, 2.03]}, "bader_charges_e": {"Sn13": 2.87}, "gap_eV": {"r²SCAN+rVV10": 4.47, "HSE06-D3(BJ)": 5.94}, "band_edges_from_the_vacuum_eV": {"r²SCAN+rVV10": {"highest_filled": -11.32, "lowest_empty": -6.85}, "HSE06-D3(BJ)": {"highest_filled": -12.55, "lowest_empty": -6.61}}, "dipole_e_Å": 0.0, "positions_Å": "Sn13 6.42 0.00 15.54; F78 7.06 1.93 15.56; F79 6.42 0.00 17.41; F80 6.42 0.00 13.65; F83 8.35 -0.64 15.56; F92 5.78 -1.93 15.56; F117 4.49 0.64 15.56"}, {"state": "the surface with 1 Me₂amd on its Sn atom and 1 F fewer", "formula": "Sn₃₀C₄H₉N₂F₁₁₉", "bonded_neighbours_Å": {"Sn13": "F80 1.91, F83 2.13, F79 2.13, F92 2.14, F78 2.14, N150 2.14, N154 2.14, C152 2.58"}, "bonds_that_tie_it_to_the_surface_Å": {"Sn13": [2.13, 2.13, 2.14, 2.14]}, "ligands'_bonds_to_metal_atoms_Å": ["Me₂amd: N150–Sn13 2.14, N154–Sn13 2.14"], "rise_from_its_starting_place_Å": 0.43, "bader_charges_e": {"Sn13": 2.65, "N150": -1.33, "N154": -1.33, "sum over the ligands": -0.26}, "gap_eV": {"r²SCAN+rVV10": 0.9, "HSE06-D3(BJ)": 1.8}, "dipole_e_Å": 1.32}, {"state": "the surface with 2 Me₂amd on its Sn atom and 2 F fewer", "formula": "Sn₃₀C₈H₁₈N₄F₁₁₈", "other_starts_relaxed_by_dft_lie_higher_by_eV": [0.45, 0.45, 0.45], "bonded_neighbours_Å": {"Sn13": "F46 1.94, F82 2.10, F78 2.16, N168 2.13, N164 2.14, N149 2.17, C166 2.56"}, "bonds_that_tie_it_to_the_surface_Å": {"Sn13": [2.1, 2.16]}, "ligands'_bonds_to_metal_atoms_Å": ["Me₂amd: N149–Sn13 2.17, N153–Sn4 2.05", "Me₂amd: N164–Sn13 2.14, C166–Sn13 2.56, N168–Sn13 2.13"], "rise_from_its_starting_place_Å": 1.77, "bader_charges_e": {"Sn13": 2.52, "N149": -1.33, "N153": -1.31, "N164": -1.31, "N168": -1.35, "sum over the ligands": -0.59}, "gap_eV": {"r²SCAN+rVV10": 1.34, "HSE06-D3(BJ)": 2.24}, "band_edges_from_the_vacuum_eV": {"r²SCAN+rVV10": {"highest_filled": -5.7, "lowest_empty": -4.36}, "HSE06-D3(BJ)": {"highest_filled": -6.32, "lowest_empty": -4.08}}, "dipole_e_Å": 2.26, "positions_Å": "Sn4 10.22 -1.25 15.57; Sn13 7.48 0.22 17.31; F46 9.19 1.13 17.36; F78 7.07 1.83 15.92; F82 8.30 -0.58 15.55; N149 8.26 -1.62 18.15; C150 7.29 -2.46 18.86; C151 9.54 -1.77 18.43; C152 9.96 -2.52 19.65; N153 10.48 -1.28 17.60; C154 11.77 -0.82 18.14; H155 6.37 -2.49 18.29; H156 7.65 -3.48 18.95; H157 7.07 -2.06 19.86; H158 9.80 -3.59 19.44; H159 11.02 -2.38 19.86; H160 9.36 -2.26 20.51; H161 12.44 -1.65 18.35; H162 12.24 -0.17 17.42; H163 11.59 -0.22 19.04; N164 5.48 -0.07 18.01; C165 4.31 -0.91 17.87; C166 5.65 0.80 19.01; C167 4.56 1.15 19.96; N168 6.87 1.30 19.03; C169 7.35 2.34 19.92; H170 4.40 -1.84 18.44; H171 3.42 -0.37 18.20; H172 4.18 -1.15 16.82; H173 3.69 1.50 19.40; H174 4.89 1.92 20.65; H175 4.26 0.26 20.52; H176 8.37 2.57 19.64; H177 6.77 3.26 19.82; H178 7.33 2.01 20.96"}, {"state": "H(Me₂amd)", "formula": "C₄H₁₀N₂", "other_starts_relaxed_by_dft_lie_higher_by_eV": [0.05], "bonded_neighbours_Å": {"H1": "N2 1.00"}, "bader_charges_e": {"H1": 0.39, "N6": -1.24}}, {"state": "HF", "formula": "HF", "bonded_neighbours_Å": {"H1": "F2 0.92"}, "bader_charges_e": {"H1": 0.72, "F2": -0.72}}, {"state": "the surface without its Sn atom and 4 F", "formula": "Sn₂₉F₁₁₆", "other_starts_relaxed_by_dft_lie_higher_by_eV": [0.0, 0.07, 0.16], "bonded_neighbours_Å": {"F82": "Sn4 1.90", "F78": "Sn21 1.90", "F77": "Sn10 1.86", "F79": "Sn20 1.90", "Sn21": "F113 1.88, F78 1.90, F114 1.92, F123 2.08, F112 2.10, F143 2.13", "Sn15": "F92 1.86, F93 1.88, F102 2.00, F124 2.01, F91 2.04", "Sn10": "F77 1.86, F70 1.88, F67 2.00, F68 2.01, F69 2.04", "Sn20": "F105 1.89, F79 1.90, F111 2.02, F75 2.03, F99 2.04, F110 2.04"}, "gap_eV": {"r²SCAN+rVV10": 3.42, "HSE06-D3(BJ)": 4.88}, "dipole_e_Å": 0.05, "positions_Å": "Sn10 7.72 16.62 15.20; Sn15 5.11 9.08 15.18; Sn20 5.14 15.41 11.73; Sn21 2.71 14.12 15.61; F77 7.22 15.30 16.40; F78 4.50 13.52 15.63; F79 5.30 15.49 13.62; F82 8.34 12.18 15.63"}, {"state": "SnF₂(Me₂amd)₂", "formula": "SnC₈H₁₈N₄F₂", "bonded_neighbours_Å": {"Sn1": "F2 1.94, F3 1.94, N19 2.14, N8 2.14, N4 2.22, N23 2.22, C6 2.62, C21 2.62"}, "bader_charges_e": {"Sn1": 2.52, "F2": -0.76, "F3": -0.76, "N4": -1.33, "N8": -1.33, "N19": -1.33, "N23": -1.33}, "homo_lumo_gap_eV": {"r²SCAN+rVV10": 4.5, "HSE06-D3(BJ)": 5.07}, "positions_Å": "Sn1 8.65 10.29 8.97; F2 8.48 11.61 7.55; F3 6.93 9.44 8.64; N4 10.07 11.55 10.10; C5 11.43 12.02 10.10; C6 9.14 11.92 10.95; C7 9.33 12.88 12.08; N8 7.97 11.35 10.69; C9 6.75 11.59 11.43; H10 11.51 13.10 9.91; H11 11.95 11.80 11.04; H12 11.98 11.51 9.30; H13 9.01 12.42 13.02; H14 10.37 13.19 12.17; H15 8.71 13.76 11.92; H16 6.45 12.65 11.39; H17 6.84 11.31 12.48; H18 5.96 11.00 10.98; N19 9.99 9.05 7.85; C20 10.58 8.96 6.54; C21 10.14 8.14 8.81; C22 10.98 6.92 8.64; N23 9.46 8.45 9.90; C24 9.40 7.64 11.09; H25 10.27 9.84 5.97; H26 11.68 8.96 6.58; H27 10.25 8.07 6.00; H28 10.58 6.31 7.83; H29 11.02 6.32 9.54; H30 12.00 7.20 8.35; H31 10.39 7.47 11.53; H32 8.80 8.17 11.83; H33 8.92 6.67 10.92"}, {"state": "SnF₄", "formula": "SnF₄", "bonded_neighbours_Å": {"Sn1": "F5 1.88, F4 1.88, F2 1.88, F3 1.88"}, "bader_charges_e": {"Sn1": 2.72, "F5": -0.68}}]}, "run_times": ["r²SCAN+rVV10 relaxation in our DFT code, with the learned potential PET-MAD choosing the steps, 15 runs (145 to 178 atoms): 55 to 661 s each on 16 vCPUs (AMD EPYC, Intel Xeon).", "r²SCAN+rVV10 single point in our DFT code, with a search for lower electronic states, 15 runs (145 to 178 atoms): 74 to 353 s each on 16 vCPUs (AMD EPYC, AMD EPYC 9755, Intel Xeon).", "search for low forms with the learned potential PET-MAD and D3(BJ), 7 runs (145 to 178 atoms): 1,946 to 8,498 s each on 16 vCPUs (AMD EPYC, Intel Xeon).", "search for low forms with the learned potential PET-MAD and D3(BJ) (150 atoms): 3,029 s on 32 vCPUs (AMD EPYC).", "rev-vdW-DF2 single point in our DFT code, with a search for lower electronic states, 5 runs (145 to 178 atoms): 54 to 846 s each on 16 vCPUs (AMD EPYC, AMD EPYC 9755, Intel Xeon).", "RPBE single point in our DFT code, with a search for lower electronic states, 5 runs (145 to 178 atoms): 41 to 131 s each on 16 vCPUs (AMD EPYC, AMD EPYC 9755).", "HSE06-D3(BJ) single point in our DFT code, with a search for lower electronic states, 2 runs (145 to 150 atoms): 19 to 20 s each on one H200.", "ωB97M-V single point in our DFT code, with a search for lower electronic states, 2 runs (145 to 150 atoms): 34 to 40 s each on one H200.", "HSE06-D3(BJ) single point in our DFT code, with a search for lower electronic states, 2 runs (164 to 178 atoms): 21 to 22 s each on one H100.", "ωB97M-V single point in our DFT code, with a search for lower electronic states (178 atoms): 49 s on one H100.", "search for a molecule's low forms with the learned potential OrbMol-v2, 4 runs (2 to 33 atoms): 13 to 205 s each on 8 vCPUs (AMD EPYC).", "r²SCAN+rVV10 relaxation of a molecule in our DFT code, with the learned potential OrbMol-v2 choosing the steps, 5 runs (2 to 33 atoms): 12 to 152 s each on 16 vCPUs (AMD EPYC, Intel Xeon).", "r²SCAN+rVV10 single point of a molecule in our DFT code, with a search for lower electronic states, 4 runs (2 to 16 atoms): 32 to 47 s each on 8 vCPUs (AMD EPYC).", "rev-vdW-DF2 single point of a molecule in our DFT code, with a search for lower electronic states, 3 runs (2 to 16 atoms): 18 to 47 s each on 8 vCPUs (AMD EPYC).", "RPBE single point of a molecule in our DFT code, with a search for lower electronic states, 3 runs (2 to 16 atoms): 9 to 29 s each on 8 vCPUs (AMD EPYC).", "HSE06-D3(BJ) single point of a molecule in our DFT code, with a search for lower electronic states (16 atoms): 27 s on 16 vCPUs (AMD EPYC).", "ωB97M-V single point of a molecule in our DFT code, with a search for lower electronic states (16 atoms): 129 s on 16 vCPUs (AMD EPYC).", "HSE06-D3(BJ) single point of a molecule in our DFT code, with a search for lower electronic states (2 atoms): 19 s on 8 vCPUs (AMD EPYC).", "ωB97M-V single point of a molecule in our DFT code, with a search for lower electronic states (2 atoms): 66 s on 8 vCPUs (AMD EPYC).", "r²SCAN+rVV10 single point of a molecule in our DFT code, with a search for lower electronic states (33 atoms): 64 s on 16 vCPUs (AMD EPYC).", "rev-vdW-DF2 single point of a molecule in our DFT code, with a search for lower electronic states (33 atoms): 47 s on 16 vCPUs (AMD EPYC).", "RPBE single point of a molecule in our DFT code, with a search for lower electronic states (33 atoms): 52 s on 16 vCPUs (Intel Xeon).", "HSE06-D3(BJ) single point of a molecule in our DFT code, with a search for lower electronic states (33 atoms): 12 s on one H100.", "ωB97M-V single point of a molecule in our DFT code, with a search for lower electronic states (33 atoms): 36 s on one H100.", "HSE06-D3(BJ) single point of a molecule in our DFT code, with a search for lower electronic states (5 atoms): 10 s on one H200.", "ωB97M-V single point of a molecule in our DFT code, with a search for lower electronic states (5 atoms): 13 s on one H200.", "HSE06-D3(BJ) single point in our DFT code, with a search for lower electronic states (145 atoms): 587 s on 16 vCPUs (Intel Xeon 6975P-C).", "ωB97M-V single point in our DFT code, with a search for lower electronic states (145 atoms): 1,337 s on 16 vCPUs (AMD EPYC).", "r²SCAN+rVV10 single point of the bulk crystal in our DFT code, with a search for lower electronic states (5 atoms): 7 s on 16 vCPUs (AMD EPYC).", "rev-vdW-DF2 single point of the bulk crystal in our DFT code, with a search for lower electronic states (5 atoms): 5 s on 16 vCPUs (AMD EPYC).", "RPBE single point of the bulk crystal in our DFT code, with a search for lower electronic states (5 atoms): 6 s on 16 vCPUs (AMD EPYC).", "HSE06-D3(BJ) single point of the bulk crystal in our DFT code, with a search for lower electronic states (5 atoms): 16 s on one H200.", "ωB97M-V single point of the bulk crystal in our DFT code, with a search for lower electronic states (5 atoms): 18 s on one H100."]}